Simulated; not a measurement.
{"formula": "CdV2O6", "space_group": "C2/m", "property": "Bader charges", "method": {"name": "r²SCAN, with Bader's analysis of the density", "program": "our DFT code", "known_error": "In our tests on over 100 crystals, our DFT code's and VASP's mean charges of an element differed by 0.01 e in the median, and by about 0.3 e at most, in perchlorates, where our DFT code's match a calculation with all the electrons."}, "notes": ["Sites are numbered by element in the order of the structure's list, and are given only where an element's atoms differ by 0.05 e or more.", "A Bader charge is not an oxidation state: in a salt it's usually smaller, and in an alloy it also counts how the atoms share the space.", "Our own script averages the atoms' charges, and gives any maximum of the density on a bond between two like atoms of a non-metal or metalloid to those atoms.", "The remaining notes are on the crystal's structure and ground state.", "In our tests on thirteen oxides of pentavalent V, the gap in r²SCAN was from 13% narrower than the measured one to 30% wider, and more often wider."], "values": {"mean_charges_e": {"Cd": 1.46, "V": 2.33, "O": -1.02}, "charges_of_unlike_sites_e": {"O1": -0.96, "O2": -1.11, "O3": -0.98}, "mean_basin_volumes_Å3": {"Cd": 14.0, "V": 6.6, "O": 13.3}}, "structure": {"cell": {"a": 9.403, "b": 3.538, "c": 6.979, "beta": 112.48}, "sites": [["Cd", "2a", 0, 0, 0], ["V", "4i", 0.1863, 0, 0.6398], ["O", "4i", 0.0298, 0, 0.6976], ["O", "4i", 0.3051, 0, 0.4361], ["O", "4i", 0.3338, 0, 0.8706]], "relaxed_in": "r²SCAN", "starting_structure": "a measured one from the Crystallography Open Database"}, "ground_state": {"method": "r²SCAN", "program": "our DFT code", "energy_above_hull_meV_per_atom": 0, "magnetic_order": "none"}, "run_times": {"this_property": ["Our DFT code, r²SCAN single point with Bader charges (9 atoms, 450 k-points): 17 s on 4 vCPUs (AMD EPYC)."]}}